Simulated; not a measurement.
{"formula": "Cs2Ga2O(BO3)2", "space_group": "P2_1/c", "property": "effective masses", "method": {"name": "r²SCAN without spin–orbit coupling or phonons, as the bare bands' conductivity masses, averaged over each edge's carriers at 300 K", "program": "The DFT code and BoltzTraP2 26.3.1", "known_error": "We have no test on bands as narrow as its holes', whose masses depend strongly on the functional, and whose real carriers often hop as small polarons, while in our tests the electrons' masses of 12 semiconductors were 8% off HSE06's."}, "notes": ["A carrier's mass is the harmonic mean over directions.", "The distance to the next band is the least at one k-point, among the states within 0.1 eV of the edge.", "A density-of-states mass gives the effective density of states at 300 K, and can lie under the conductivity mass where a band isn't parabolic.", "Values are capped at 50 mₑ. A heavier mass is only rough, and the interpolation's noise can make it far too light.", "The remaining notes are on the crystal's structure and ground state.", "The gap in r²SCAN is typically 20 to 30% too narrow, by our tests."], "values": {"electron_mass_mₑ": 0.47, "electron_masses_by_direction_mₑ": {"at 15° from a": 0.45, "along b": 0.48, "at 15° from the normal to the ab plane": 0.5}, "electron_density_of_states_mass_mₑ": 0.47, "effective_density_of_conduction_states_at_300_K_per_cm3": 8e+18, "conduction_bottom_at": "Γ", "distance_to_the_next_conduction_band_eV": 0.95, "hole_mass_mₑ": 14, "hole_masses_by_direction_mₑ": {"along b": 8.1, "at 3° from a": 14, "at 3° from the normal to the ab plane": "over 50"}, "hole_density_of_states_mass_mₑ": 11, "effective_density_of_valence_states_at_300_K_per_cm3": 9.4e+20, "valence_top_at": "Γ", "distance_to_the_next_valence_band_eV": 0.0}, "structure": {"cell": {"a": 8.83, "b": 8.082, "c": 12.222, "beta": 103.58}, "sites": [["Cs", "4e", 0.0348, 0.1218, 0.1312], ["Cs", "4e", 0.4269, 0.6183, 0.846], ["Ga", "4e", 0.1864, 0.5605, 0.1308], ["Ga", "4e", 0.339, 0.1099, 0.8885], ["B", "4e", 0.1466, 0.1122, 0.4234], ["B", "4e", 0.332, 0.6475, 0.5641], ["O", "4e", 0.0204, 0.013, 0.3783], ["O", "4e", 0.1835, 0.2348, 0.3567], ["O", "4e", 0.203, 0.7223, 0.5876], ["O", "4e", 0.2412, 0.0833, 0.5283], ["O", "4e", 0.3112, 0.0068, 0.0164], ["O", "4e", 0.3114, 0.532, 0.2703], ["O", "4e", 0.4749, 0.7242, 0.5925]], "relaxed_in": "r²SCAN", "starting_structure": "a measured one from the Crystallography Open Database"}, "ground_state": {"method": "r²SCAN", "program": "dft", "energy_above_hull_meV_per_atom": 0, "magnetic_order": "none"}, "notes_on_the_results": {"notes": ["Holes, whose edge lies at Γ: 8.07 mₑ along b, 14.1 at 3° from a and 65 at 3° from the normal to the ab plane, with a harmonic mean of 14.3. Their density-of-states mass, with all bands and valleys, is 11.2 mₑ. At the edge's own wavevector, the next band lies 0.03 eV lower. Among the states within 0.1 eV of the edge, that vertical distance falls to zero."]}, "run_times": {"this_property": ["r²SCAN single point with band energies, 6 runs (52 atoms, 12 k-points): from 13 s (bands at 5 k-points) to 2.5 min (bands at 320 k-points) on 16 vCPUs (AMD EPYC), summing to 7.6 min.", "BoltzTraP2, band interpolation and Boltzmann transport (52 atoms, 13 bands, 331 irreducible k-points): 11 s on 4 vCPUs (AMD EPYC).", "Together these used 2.0 vCPU-hours."]}}